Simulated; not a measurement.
{"material": "amorphous Sn₆₇Si₂₅W₈ oxide", "nominal_atomic_percent": {"O": 67.53, "Si": 8.12, "Sn": 21.75, "W": 2.6}, "how_its_cells_were_made": "The learned potential PET-MAD-S 1.6 cooled 6 melts of about 101 atoms (starting temperature 3400 to 3800 K) at 76 to 83 K/ps, with its pressure corrected to DFT's, to 45% of their starting temperature, and then to 300 K in a few ps. VASP, in r²SCAN+rVV10 without spin, then relaxed each glass's atoms and volume at 0 K. Springs kept the hot anions from pairing. So fast a quench leaves more disorder than a real glass has, and the composition may really crystallise or unmix.", "cell": "Number 5 of 6. One cell's values scatter about the glass's.", "atoms_in_the_cell": {"O": 69, "Si": 8, "Sn": 22, "W": 3}, "structure": {"method": "A learned potential's quench, last relaxed in r²SCAN+rVV10 by our DFT code.", "cubic_cell_side_angstrom": 10.973, "positions_angstrom": {"O": [[7.37, 4.32, 4.11], [3.9, 9.51, 3.75], [5.03, 8.59, 9.99], [0.02, 2.36, 6.64], [0.08, 8.22, 2.15], [7.76, 2.24, 0.01], [4.07, 6.16, 0.37], [1.42, 1.68, 9.62], [2.7, 8.35, 1.32], [9.73, 5.8, 0.19], [7.71, 10.64, 1.31], [8.8, 6.57, 2.64], [7.68, 4.72, 9.29], [4.17, 0.7, 9.1], [0.54, 8.2, 7.33], [9.41, 7.45, 9.0], [6.77, 9.86, 5.64], [6.14, 0.25, 3.59], [0.07, 5.42, 2.56], [2.39, 7.51, 4.1], [1.31, 7.28, 9.81], [2.2, 4.33, 9.04], [2.92, 9.19, 6.24], [6.76, 7.15, 8.58], [2.4, 1.06, 6.77], [8.58, 5.58, 6.8], [0.32, 2.38, 1.05], [3.78, 6.79, 8.67], [4.96, 3.31, 10.05], [4.83, 0.64, 5.98], [8.06, 9.07, 3.24], [2.49, 9.31, 8.96], [6.39, 4.41, 6.94], [6.45, 1.83, 8.48], [5.12, 6.84, 6.27], [0.08, 5.36, 7.85], [10.25, 10.89, 2.23], [5.95, 3.36, 1.95], [2.99, 5.25, 2.81], [7.55, 10.35, 9.6], [3.87, 1.88, 3.69], [9.9, 0.98, 10.18], [7.23, 1.59, 5.62], [6.95, 5.69, 0.65], [10.94, 9.62, 9.49], [9.97, 7.96, 5.0], [2.41, 0.26, 1.81], [1.52, 5.1, 0.43], [2.21, 3.7, 6.25], [9.05, 0.32, 7.7], [3.18, 3.16, 1.25], [4.67, 4.03, 4.87], [8.22, 1.8, 2.97], [8.98, 4.0, 2.07], [1.27, 9.81, 4.2], [1.36, 3.07, 3.75], [0.16, 5.78, 5.26], [4.07, 2.87, 7.69], [5.16, 9.35, 7.58], [8.61, 2.95, 7.65], [5.07, 0.09, 0.82], [8.73, 8.68, 6.93], [9.05, 10.77, 4.74], [7.67, 8.13, 0.38], [7.35, 7.24, 4.97], [5.54, 6.21, 3.33], [5.42, 8.33, 1.82], [10.53, 3.5, 9.74], [9.57, 3.07, 4.65]], "Si": [[7.84, 4.4, 7.65], [0.05, 2.11, 10.44], [4.94, 2.09, 8.82], [9.6, 5.47, 1.78], [6.24, 0.39, 5.2], [2.64, 9.11, 4.69], [8.43, 3.34, 3.47], [1.0, 8.6, 8.81]], "Sn": [[1.72, 2.64, 7.94], [3.82, 7.09, 2.49], [0.45, 3.81, 5.3], [7.02, 7.23, 2.18], [3.75, 2.39, 5.73], [4.29, 0.15, 2.6], [3.51, 10.55, 7.58], [6.16, 5.4, 5.24], [8.03, 6.57, 10.11], [6.68, 3.77, 0.18], [8.23, 1.47, 9.24], [3.25, 7.84, 10.42], [6.28, 9.67, 0.14], [1.12, 9.88, 2.2], [1.33, 3.78, 1.96], [9.14, 9.52, 8.74], [10.14, 6.82, 6.9], [0.35, 7.12, 3.75], [9.14, 1.57, 6.13], [4.33, 3.73, 2.9], [3.33, 4.43, 10.65], [0.39, 5.31, 9.75]], "W": [[8.58, 0.01, 2.79], [5.18, 7.6, 7.9], [8.2, 8.79, 5.15]]}}, "density": {"method": "The volume that VASP's r²SCAN+rVV10 gave after the learned potential's quench.", "known_error": "It was 4% from the measured density (root mean square) in 45 oxide glasses and dense films.", "g_per_cm3": 5.65}, "thermal_conductivity": {"method": "Calculated by the harmonic theory of Allen and Feldman, in r²SCAN+rVV10 without spin, by our plane-wave PAW DFT code. That relaxed the cell's atoms again at its volume, to 0.003 eV/Å, and found its force constants by perturbation theory, at 500 eV and Γ. They were interpolated to 4×4×4 wavevectors, with the long-ranged forces of the Born charges. A mode's diffusivity sums its couplings to the others by the heat flux, and we gave that sum's delta function a Gaussian's standard deviation of 1.2 meV, which is four spacings of the lower half of the modes. The modes have Bose–Einstein statistics, and the structure is frozen at every temperature. Anharmonicity, the long free paths of sound waves, any electrons' heat and a film's interfaces are left out.", "known_error": "It usually reads low, and it failed its check on films. For about 55 bulk oxide glasses at room temperature, it gave a median 0.8 of the measured value, and 0.65 to 1.1 for eight in ten. About a quarter of those were measured as diffusivities, which we multiplied by our own heat capacities. For 19 oxide and nitride films the median was 0.8 too, but that range was 0.5 to 1.6, and it predicted the changes between one laboratory's films no better than assuming none. In–Zn and In–Ga–Zn oxides read 0.45 to 0.75, and no oxide of Hf or Zr could be checked. Other temperatures are nearly unchecked, and the cold values can be much lower still, as Si₃N₄'s was at 100 K.", "at_300_k_w_per_m_k": 0.64, "along_x_y_and_z_at_300_k_w_per_m_k": [0.647, 0.633, 0.641], "by_temperature_w_per_m_k": {"100 K": 0.371, "150 K": 0.481, "200 K": 0.554, "250 K": 0.604, "300 K": 0.64, "400 K": 0.687, "500 K": 0.713, "600 K": 0.73}}, "dielectric_response": {"method": "Perturbation theory in r²SCAN+rVV10 by our DFT code, on a shifted 2×2×2 mesh, with the ions' part from the harmonic modes at Γ. One soft mode can dominate that part in a cell.", "known_error": "These weren't themselves checked against measurements. In 356 oxide cells both constants were a median 2% above those of a method in VASP, whose static constant erred by about 25% against measured oxides. That one was 1.6 to 1.8 times too high for five of nine films with much La or Zr, and only 0.4 to 0.6 of the four highest measured constants, those of Nb₂O₅, SrTa₂O₆, LaLuO₃ and a bismuth borate.", "electronic_dielectric_constant": 3.75, "static_dielectric_constant": 15.0, "mean_born_charges_e": {"O": -1.95, "Si": 3.41, "Sn": 4.13, "W": 5.5}}, "run_times": ["r²SCAN+rVV10 relaxation, perturbation theory with a field and Allen–Feldman sums in our DFT code (102 atoms): 599 s on 16 vCPUs (AMD EPYC)."]}